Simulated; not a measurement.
{"material": "amorphous Fe₄₅B₂₆Co₁₈Nb₁₁", "nominal_atomic_percent": {"B": 26.0, "Co": 18.0, "Fe": 45.0, "Nb": 11.0}, "how_its_cells_were_made": "The learned potential PET-OMat-S 1.0 cooled 4 melts of about 100 atoms (starting temperature 2900 to 3400 K) at 81 to 94 K/ps, with its pressure corrected to DFT's, to 45% of their starting temperature, and then to 300 K in a few ps. VASP, in r²SCAN at one k-point, with collinear spin from a ferromagnetic start, then relaxed each glass's atoms and volume at 0 K. So fast a quench leaves more disorder than a real glass has, and the composition may really crystallise or unmix.", "cell": "Number 2 of 4. One cell's values scatter about the glass's.", "atoms_in_the_cell": {"B": 27, "Co": 18, "Fe": 46, "Nb": 11}, "structure": {"method": "A learned potential's quench, relaxed in r²SCAN by VASP.", "cubic_cell_side_angstrom": 10.27, "positions_angstrom": {"B": [[1.59, 1.06, 7.09], [6.2, 5.06, 4.81], [8.01, 8.57, 3.47], [5.62, 7.56, 6.86], [0.61, 5.24, 4.7], [10.19, 10.17, 6.42], [3.44, 5.74, 9.84], [7.18, 10.11, 6.6], [8.33, 4.42, 9.33], [8.69, 8.34, 1.87], [6.65, 6.06, 1.53], [1.65, 10.22, 0.19], [10.12, 1.14, 7.74], [5.46, 4.26, 6.25], [8.47, 7.72, 4.9], [1.78, 4.08, 7.86], [6.33, 2.15, 3.65], [2.89, 3.0, 2.7], [2.18, 2.14, 5.62], [5.77, 4.61, 1.31], [1.53, 7.9, 7.34], [6.74, 7.25, 8.49], [5.15, 2.58, 6.72], [4.72, 0.68, 1.44], [4.77, 2.48, 8.46], [8.09, 8.27, 8.99], [9.79, 2.87, 2.74]], "Co": [[10.01, 8.11, 6.34], [5.61, 9.16, 5.55], [1.01, 9.69, 8.27], [8.64, 1.54, 6.36], [7.88, 6.67, 2.89], [9.53, 9.93, 2.87], [6.49, 7.13, 4.84], [1.84, 9.59, 5.95], [6.55, 3.75, 8.15], [4.83, 3.9, 9.95], [3.01, 2.52, 7.39], [9.43, 3.76, 0.72], [8.84, 1.64, 1.31], [8.76, 2.22, 8.92], [5.36, 1.43, 10.05], [1.3, 3.61, 1.54], [4.77, 6.6, 0.8], [2.5, 3.98, 9.67]], "Fe": [[8.36, 1.67, 3.8], [0.16, 4.69, 9.06], [0.92, 8.39, 1.37], [8.7, 3.96, 7.22], [0.54, 2.87, 6.79], [7.35, 0.37, 9.9], [7.67, 8.06, 6.79], [8.49, 9.77, 5.06], [7.07, 3.03, 0.21], [6.61, 1.47, 7.82], [6.24, 1.15, 5.39], [4.85, 0.53, 3.46], [5.15, 2.69, 2.02], [2.34, 6.11, 8.06], [7.02, 7.93, 0.49], [3.57, 4.63, 1.55], [2.34, 5.31, 3.46], [9.98, 4.94, 2.82], [4.09, 4.52, 7.76], [5.16, 5.75, 3.12], [8.58, 6.23, 8.14], [5.6, 8.16, 2.85], [1.39, 9.31, 3.7], [3.0, 9.82, 1.84], [3.64, 8.81, 4.41], [4.74, 6.72, 8.53], [2.2, 4.48, 5.89], [0.32, 1.16, 4.76], [7.09, 3.33, 5.5], [3.0, 7.4, 2.47], [3.92, 0.66, 6.03], [1.86, 7.09, 5.35], [4.98, 9.08, 0.67], [9.46, 3.52, 4.87], [0.24, 7.39, 8.98], [0.33, 5.69, 6.75], [3.56, 8.41, 7.11], [8.62, 5.72, 5.23], [0.87, 1.15, 2.04], [6.62, 5.59, 9.73], [2.65, 1.05, 3.89], [1.53, 5.94, 0.76], [6.64, 5.74, 6.9], [8.72, 9.91, 7.89], [3.07, 1.9, 0.97], [1.33, 3.19, 3.99]], "Nb": [[0.04, 7.27, 3.47], [5.76, 9.34, 8.38], [3.34, 0.5, 8.88], [9.07, 6.35, 0.62], [4.28, 3.23, 4.6], [0.99, 1.99, 9.49], [7.44, 4.08, 2.88], [2.73, 8.12, 9.8], [7.05, 0.05, 2.21], [9.54, 9.64, 0.15], [4.2, 6.16, 5.6]]}}, "density": {"method": "The volume that VASP's r²SCAN gave after the learned potential's quench.", "known_error": "Against 31 measured amorphous metals it was 3% high on average, and its root-mean-square error in a change was 9%.", "g_per_cm3": 7.58}}